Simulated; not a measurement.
{"formula": "Na2PdO2", "space_group": "Immm", "property": "effective masses", "method": {"name": "r²SCAN without spin–orbit coupling or phonons, as the bare bands' conductivity masses, averaged over each edge's carriers at 300 K", "program": "The DFT code and BoltzTraP2 26.3.1", "known_error": "We have no test on the edges of a gap that may lie between d levels, whose masses depend strongly on the functional."}, "notes": ["A carrier's mass is the harmonic mean over directions.", "The distance to the next band is the least at one k-point, among the states within 0.1 eV of the edge.", "Coordinates of k are in the reciprocal axes of the conventional cell.", "The remaining notes are on the crystal's structure and ground state.", "In our tests on compounds of Rh, Ir, Pd, Pt or Au with oxygen or a halogen, the gap in r²SCAN was typically 30 to 50% narrower than HSE06's, which may itself be too wide."], "caution": "Some of these results are doubtful; see the notes after them.", "structure": {"cell": {"a": 3.071, "b": 4.549, "c": 9.63}, "sites": [["Na", "4i", 0, 0, 0.3201], ["Pd", "2a", 0, 0, 0], ["O", "4j", 0.5, 0, 0.14]], "relaxed_in": "r²SCAN", "starting_structure": "a calculated one, made by putting other elements into a structure from the Materials Project or the Crystallography Open Database and relaxing it with the learned potential PET-OMat"}, "values": {"electron_mass_mₑ": 1.1, "electron_masses_by_direction_mₑ": {"along a": 0.58, "along c": 1.3, "along b": 3.3}, "electron_density_of_states_mass_mₑ": 2.0, "effective_density_of_conduction_states_at_300_K_per_cm3": 7.3e+19, "conduction_bottom_at": "near k = (0.29, 0, 1)", "distance_to_the_next_conduction_band_eV": 2.61, "hole_mass_mₑ": 2.7, "hole_masses_by_direction_mₑ": {"along a": 1.3, "along c": 4.8, "along b": 7.6}, "hole_density_of_states_mass_mₑ": 3.9, "effective_density_of_valence_states_at_300_K_per_cm3": 1.9e+20, "valence_top_at": "zone-boundary point k = (0, 0, 1)", "distance_to_the_next_valence_band_eV": 0.93}, "ground_state": {"method": "r²SCAN", "program": "dft", "energy_above_hull_meV_per_atom": 0, "magnetic_order": "none"}, "notes_on_the_results": {"notes": ["The gap of these bands, 1.58 eV, is well under HSE06's with spin–orbit coupling, 3.11, so their edges may be other states than the real ones, or have other shapes."]}, "run_times": {"this_property": ["r²SCAN single point with band energies, 6 runs (5 atoms, 135 k-points): from 6 s (bands at 1 k-point) to 9 s (bands at 320 k-points) on 4 vCPUs, summing to 46 s.", "BoltzTraP2, band interpolation and Boltzmann transport (5 atoms, 2 bands, 666 irreducible k-points): 13 s on 4 vCPUs (AMD EPYC).", "Together these used 3.9 vCPU-minutes."]}}